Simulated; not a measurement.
{"material": "amorphous Si₇₃Ba₂₁Y₆ oxynitride with 60% N", "family": "silicate glasses and oxynitrides", "design": {"base": "Si", "second": "Ba", "second_percent": 21, "third": "Y", "third_percent": 6, "fourth": null, "fourth_percent": 0, "nitrogen": 60}, "nominal_atomic_percent": {"Ba": 8.92, "N": 34.51, "O": 23.01, "Si": 31.01, "Y": 2.55}, "method": "One cell of this glass, which learned potentials quenched from the melt and DFT then relaxed. One cell's values scatter about the glass's. Springs kept the hot anions from pairing. So fast a quench leaves more disorder than a real glass has, and the composition may really crystallise or unmix. VASP then calculated the cells in r²SCAN+rVV10 at one k-point, without spin. A learned potential proposes how the ions follow a strain or a field, and directions in which it slides are pinned. That can leave one cell's modulus a fifth too high. The moduli are Voigt's averages, an upper bound. Neighbours are counted within 1.32 times the cation's usual distance to its three nearest anions, and their means are over the cations. The mean bond length averages each kind of bond's median. The formation energy is from the elements' crystals and molecules, with no correction. The electrons' responses are plain r²SCAN's. The spectrum is of independent electrons on a finer mesh, with the empty bands raised by HSE06's shift. Tauc's line is fitted where α is 30,000 to 200,000 per cm, and no gap is given where it ends well below the cells' lowest transitions. The index is at 633 nm, from ε∞ in a finite field, with that spectrum's dispersion.", "check_against_measurements": {"summary": "Against measurements on dense films and bulk glasses of oxides and oxynitrides, this method's mean error, and its root-mean-square error in a change, were: density 1% low and 5% (45 cases); Young's modulus 18% low and 21% (29 cases); index 1% high and 3% (34 cases); dielectric constant κ 3% low and 37% (76 cases); Tauc gap 13% low and 23% (31 cases, and 1 with no value). Over amorphous materials of all sorts, they were 1% high and 2% for 50 bond lengths, and 1% high and 13% for 53 coordination numbers. No formation energy or thermal conductivity was compared.", "properties": {"density": {"bar": "met", "least_change_taken_as_resolved": "12%"}, "Young's modulus": {"bar": "missed, with an error in a change of 21% (23% among films), against a bar of 11% and 64% for predicting no change", "least_change_taken_as_resolved": "26%"}, "refractive index": {"bar": "missed, with an error in a change of 4.1% among films, against a bar of 3.5% and 19% for predicting no change", "least_change_taken_as_resolved": "7%"}, "dielectric constant κ": {"bar": "missed, with an error in a change of 37% (45% among films), against a bar of 15% and 90% for predicting no change", "least_change_taken_as_resolved": "45%"}, "Tauc gap": {"bar": "missed, with an error in a change of 23%, against a bar of 9% and 39% for predicting no change", "least_change_taken_as_resolved": "26%"}, "mean bond length": {"bar": "missed, with an error in a change of 2.7% among films, against a bar of 2% and 22% for predicting no change", "least_change_taken_as_resolved": "4%"}, "mean coordination number": {"bar": "missed, with an error in a change of 13% (15% among films), against a bar of 10% and 69% for predicting no change", "least_change_taken_as_resolved": "17%"}}}, "atoms_in_the_cell": {"Ba": 9, "N": 34, "O": 23, "Si": 31, "Y": 2}, "density_g_per_cm3": 3.867, "youngs_modulus_gpa": 125.054, "mean_coordination": 5.0, "mean_bond_length_angstrom": 2.166, "formation_energy_ev_per_atom": -1.966, "static_dielectric_constant": 10.706, "refractive_index": 1.917, "tauc_gap_ev": 4.364, "bulk_modulus_gpa": 88.222, "shear_modulus_gpa": 49.477, "electronic_dielectric_constant": 3.569, "hse06_gap_between_levels_at_gamma_ev": 3.79, "failures": [], "structure_from_the_learned_potential": {"cubic_cell_side_angstrom": 11.035, "positions_angstrom": {"Ba": [[10.328, 8.107, 0.09], [6.504, 7.782, 6.694], [9.516, 11.02, 7.637], [8.101, 4.454, 5.341], [0.479, 3.809, 1.625], [1.442, 8.164, 7.038], [4.056, 5.04, 9.603], [9.031, 0.789, 3.941], [5.401, 2.864, 1.94]], "N": [[1.557, 1.5, 10.094], [6.759, 0.612, 5.109], [3.941, 9.019, 1.74], [4.744, 9.631, 7.696], [3.316, 4.248, 5.71], [0.852, 1.237, 6.108], [6.087, 10.958, 10.226], [1.168, 6.882, 1.926], [1.528, 0.089, 3.413], [10.863, 9.804, 5.421], [1.638, 6.808, 10.219], [2.756, 7.854, 4.198], [6.565, 10.453, 2.421], [0.075, 7.004, 4.564], [2.389, 3.034, 7.966], [10.255, 9.404, 2.749], [2.522, 10.238, 6.05], [5.337, 8.318, 10.2], [6.782, 5.165, 2.981], [10.072, 11.027, 10.278], [3.245, 0.836, 1.232], [1.235, 10.138, 0.704], [3.336, 10.15, 10.131], [8.623, 4.511, 9.11], [0.478, 4.165, 6.039], [7.979, 7.318, 9.445], [4.467, 1.072, 3.575], [10.688, 2.469, 8.214], [4.921, 9.621, 4.672], [0.47, 4.246, 9.821], [1.972, 5.702, 7.819], [6.4, 7.136, 0.986], [9.301, 2.734, 10.747], [2.392, 2.808, 3.201]], "O": [[10.522, 1.004, 1.683], [8.782, 6.628, 1.678], [5.801, 3.087, 5.898], [7.726, 9.259, 0.351], [6.45, 1.413, 7.873], [4.246, 1.709, 9.573], [7.311, 4.607, 0.497], [6.549, 2.718, 10.128], [9.367, 2.311, 5.934], [8.632, 8.356, 4.626], [5.372, 5.023, 7.63], [10.462, 6.493, 8.784], [1.644, 5.261, 3.914], [4.411, 0.861, 6.433], [3.224, 3.338, 0.279], [10.118, 4.457, 3.743], [7.991, 0.887, 0.892], [8.529, 6.272, 7.0], [5.565, 5.649, 5.259], [4.11, 4.924, 3.233], [3.783, 6.556, 0.802], [0.936, 10.28, 8.712], [5.323, 7.43, 3.368]], "Si": [[5.419, 5.816, 3.64], [2.182, 6.832, 0.689], [0.733, 10.928, 10.196], [0.909, 5.795, 9.109], [2.905, 4.107, 4.048], [5.86, 1.404, 9.408], [2.911, 1.208, 2.98], [2.041, 4.309, 6.887], [1.171, 2.826, 9.058], [9.511, 1.102, 0.316], [3.104, 1.803, 10.865], [4.773, 9.754, 9.405], [4.822, 7.842, 0.771], [6.986, 7.945, 10.565], [0.393, 10.578, 2.194], [1.185, 10.863, 5.185], [1.522, 7.011, 3.564], [4.928, 4.45, 6.236], [0.107, 5.209, 4.692], [4.074, 8.578, 3.541], [5.917, 1.477, 6.268], [3.024, 10.215, 0.733], [4.178, 10.217, 6.164], [10.246, 8.632, 4.374], [10.89, 2.544, 6.427], [5.69, 11.021, 3.867], [9.994, 3.526, 9.351], [7.391, 5.827, 1.581], [6.912, 10.688, 0.735], [8.826, 6.18, 8.557], [7.862, 3.642, 10.384]], "Y": [[7.816, 8.483, 2.658], [2.523, 0.687, 7.8]]}}, "structure_relaxed_by_dft": {"cubic_cell_side_angstrom": 11.034, "positions_angstrom": {"Ba": [[10.322, 8.107, 0.098], [6.532, 7.798, 6.658], [9.526, 11.001, 7.633], [8.109, 4.438, 5.375], [0.51, 3.798, 1.61], [1.457, 8.154, 7.023], [4.06, 5.056, 9.614], [9.07, 0.775, 3.968], [5.35, 2.888, 1.91]], "N": [[1.553, 1.493, 10.088], [6.761, 0.625, 5.094], [3.934, 9.008, 1.736], [4.75, 9.638, 7.693], [3.316, 4.275, 5.711], [0.834, 1.224, 6.12], [6.086, 10.953, 10.217], [1.162, 6.886, 1.927], [1.522, 0.094, 3.414], [10.872, 9.789, 5.417], [1.644, 6.835, 10.216], [2.767, 7.834, 4.204], [6.547, 10.436, 2.412], [0.069, 6.991, 4.558], [2.382, 3.021, 7.954], [10.257, 9.399, 2.751], [2.525, 10.24, 6.045], [5.337, 8.314, 10.204], [6.799, 5.16, 2.99], [10.057, 11.024, 10.286], [3.247, 0.835, 1.229], [1.232, 10.141, 0.705], [3.333, 10.147, 10.119], [8.628, 4.529, 9.124], [0.483, 4.153, 6.028], [7.991, 7.351, 9.429], [4.464, 1.076, 3.57], [10.679, 2.474, 8.223], [4.92, 9.625, 4.664], [0.477, 4.252, 9.831], [1.98, 5.695, 7.834], [6.404, 7.125, 0.988], [9.3, 2.738, 10.756], [2.41, 2.816, 3.193]], "O": [[10.516, 1.004, 1.689], [8.796, 6.626, 1.667], [5.79, 3.096, 5.892], [7.727, 9.255, 0.354], [6.449, 1.425, 7.865], [4.243, 1.709, 9.571], [7.292, 4.6, 0.503], [6.547, 2.715, 10.128], [9.359, 2.307, 5.951], [8.628, 8.36, 4.633], [5.382, 5.042, 7.636], [10.468, 6.5, 8.785], [1.64, 5.253, 3.902], [4.412, 0.864, 6.428], [3.192, 3.345, 0.27], [10.106, 4.435, 3.732], [7.98, 0.892, 0.899], [8.54, 6.286, 6.994], [5.577, 5.659, 5.263], [4.118, 4.936, 3.238], [3.782, 6.545, 0.812], [0.918, 10.263, 8.716], [5.339, 7.434, 3.366]], "Si": [[5.436, 5.821, 3.643], [2.182, 6.856, 0.691], [0.716, 10.928, 10.2], [0.914, 5.8, 9.123], [2.913, 4.116, 4.05], [5.86, 1.403, 9.404], [2.905, 1.204, 2.981], [2.039, 4.313, 6.891], [1.172, 2.828, 9.057], [9.501, 1.105, 0.326], [3.091, 1.801, 10.862], [4.78, 9.748, 9.404], [4.825, 7.832, 0.776], [6.986, 7.942, 10.565], [0.393, 10.569, 2.194], [1.184, 10.863, 5.189], [1.522, 7.003, 3.564], [4.929, 4.467, 6.241], [0.098, 5.194, 4.683], [4.075, 8.574, 3.536], [5.916, 1.485, 6.258], [3.02, 10.21, 0.724], [4.181, 10.216, 6.154], [10.251, 8.619, 4.369], [10.888, 2.541, 6.442], [5.689, 11.024, 3.856], [9.997, 3.536, 9.361], [7.401, 5.824, 1.588], [6.908, 10.684, 0.735], [8.831, 6.192, 8.559], [7.861, 3.644, 10.389]], "Y": [[7.79, 8.475, 2.667], [2.538, 0.663, 7.832]]}}, "run_times": ["melt and quench on the learned potential PET-MAD-S 1.6, 6 runs (99 to 101 atoms): 3,997 to 6,481 s each on 4 vCPUs (AMD EPYC, Intel Xeon).", "r²SCAN+rVV10 relaxation in VASP, 6 runs (99 to 101 atoms): 235 to 421 s each on 16 vCPUs (AMD EPYC, Intel Xeon).", "r²SCAN response to a field in VASP, 4 runs (99 to 101 atoms): 773 to 2,256 s each on 16 vCPUs (AMD EPYC, Intel Xeon).", "r²SCAN+rVV10 force constants in VASP, 4 runs (99 to 101 atoms): 433 to 905 s each on 16 vCPUs (AMD EPYC, Intel Xeon).", "r²SCAN+rVV10 elastic constants in VASP, 6 runs (99 to 101 atoms): 647 to 1,151 s each on 16 vCPUs (AMD EPYC, Intel Xeon).", "HSE06 levels in VASP, 4 runs (99 to 101 atoms): 155 to 219 s each on 16 vCPUs (AMD EPYC, Intel Xeon).", "r²SCAN optical spectrum in VASP, 4 runs (99 to 101 atoms): 502 to 793 s each on 16 vCPUs (AMD EPYC, Intel Xeon)."]}